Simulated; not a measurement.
{"formula": "K5AuO2I2", "space_group": "Pbam", "property": "lattice thermal conductivity", "of": {"temperature_K": 300}, "method": {"name": "the phonons' Boltzmann equation with three-phonon, four-phonon and isotope scattering, and wave-like tunnelling between branches, on forces from r²SCAN+rVV10", "program": "The DFT code, phono3py 4.13 and FourPhonon 1.3, with our own scripts for the force constants", "known_error": "In our test of r²SCAN near 300 K on 44 crystals that are bonded in three dimensions, it lay typically 13% above single crystals' measured values and 50% above polycrystals', and one in ten was off by a factor of 2."}, "notes": ["The conductivity is a mean over directions, for the perfect lattice as it is at 0 K, whether or not that survives to this temperature.", "The force constants were fitted to the forces in 70 randomly displaced supercells, with Born charges found by perturbation theory with r²SCAN.", "The strongest bonds set the cubic forces' share, which says little of a loosely held atom.", "The carriers' medians are weighted by the heat that each mode carries, and that of the free path needn't be the product of the other two. These medians follow whichever modes still carry the heat, so more scattering can raise them.", "Branches are counted from the lowest at each wavevector.", "The phonons' mesh has 385 wavevectors, and a listed mode's share of the heat is that of all its equivalent wavevectors together. The modes nearest Γ also stand for the longer waves that the mesh misses, so their shares, and those of the lowest frequencies, depend on the mesh.", "Tunnelling between branches is in the conductivity, and is left out of the shares of the heat and of the medians.", "An element's sites are numbered in the order in which the structure lists them.", "Wavevectors q are in the reciprocal axes of the conventional cell.", "The values leave out spin–orbit coupling.", "The remaining notes are on the crystal's structure and ground state.", "In our tests on compounds of Rh, Ir, Pd, Pt or Au with oxygen or a halogen, the gap in r²SCAN+rVV10 was typically 30 to 50% narrower than HSE06's, which may itself be too wide."], "values": {"conductivity_W_per_m_K": 1.1, "conductivity_by_axis_W_per_m_K": {"a": 0.99, "b": 1.1, "c": 1.1}, "isotopically_pure_conductivity_W_per_m_K": 1.1, "conductivity_in_100_nm_grains_W_per_m_K": 0.88, "conductivity_by_axis_within_one_100_nm_grain_W_per_m_K": {"a": 0.83, "b": 0.88, "c": 0.92}, "frequency_below_which_heat_is_carried_in_100_nm_grains_cm-1": {"50%": 40, "90%": 110}, "percent_of_heat_by_the_lowest_three_branches_in_100_nm_grains": 57, "lattice_thermal_diffusivity_mm2_per_s": 0.73, "isochoric_heat_capacity_MJ_per_m3_K": 1.44, "heat_carriers": {"median_free_path_nm": 13, "median_speed_km_per_s": 1.8, "median_lifetime_ps": 6.9, "percent_of_heat_capacity_that_carries_half_the_heat": 1.1}, "frequency_below_which_heat_is_carried_cm-1": {"50%": 34, "90%": 97}, "percent_of_heat_by_frequency_cm-1": {"0 to 20": 21, "20 to 40": 37, "40 to 60": 24, "60 to 80": 7, "80 to 100": 1, "100 to 120": 3, "120 to 140": 2, "over 140": 5}, "percent_of_heat_by_branch": {"1": 22, "2": 19, "3": 22, "4": 6, "5": 7, "6": 2, "7 to 60": 22}, "modes_that_carry_the_most_heat": [{"branch": 3, "at": "q = (0, 1/5, 1/11)", "equivalent_wavevectors": 4, "frequency_cm-1": 25, "speed_km_per_s": 3.3, "lifetime_ps": 22, "percent_of_heat": 3.0}, {"branch": 3, "at": "q = (1/7, 0, 1/11)", "equivalent_wavevectors": 4, "frequency_cm-1": 28, "speed_km_per_s": 3.1, "lifetime_ps": 17, "percent_of_heat": 2.5}, {"branch": 3, "at": "q = (0, 0, 1/11)", "equivalent_wavevectors": 2, "frequency_cm-1": 19, "speed_km_per_s": 3.4, "lifetime_ps": 25, "percent_of_heat": 2.3}, {"branch": 3, "at": "q = (1/7, 1/5, 1/11)", "equivalent_wavevectors": 8, "frequency_cm-1": 33, "speed_km_per_s": 3.0, "lifetime_ps": 9.6, "percent_of_heat": 2.2}, {"branch": 3, "at": "q = (0, 1/5, 0)", "equivalent_wavevectors": 2, "frequency_cm-1": 17, "speed_km_per_s": 3.4, "lifetime_ps": 27, "percent_of_heat": 2.0}, {"branch": 3, "at": "q = (1/7, 0, 0)", "equivalent_wavevectors": 2, "frequency_cm-1": 21, "speed_km_per_s": 3.1, "lifetime_ps": 17, "percent_of_heat": 1.7}, {"branch": 1, "at": "q = (1/7, 0, 0)", "equivalent_wavevectors": 2, "frequency_cm-1": 13, "speed_km_per_s": 1.9, "lifetime_ps": 44, "percent_of_heat": 1.6}, {"branch": 1, "at": "q = (0, 0, 1/11)", "equivalent_wavevectors": 2, "frequency_cm-1": 11, "speed_km_per_s": 1.9, "lifetime_ps": 53, "percent_of_heat": 1.5}], "heat_capacity_weighted_anharmonic_linewidth_percent_of_frequency": 3.9, "cubic_forces_at_classical_thermal_displacements_percent_of_harmonic": 26, "four_phonon_percent_of_heat_carrying_phonons_scattering": 10, "tunnelling_percent_of_conductivity": 16}, "structure": {"cell": {"a": 7.131, "b": 13.928, "c": 5.459}, "sites": [["K", "2a", 0, 0, 0], ["K", "4g", 0.0966, 0.2608, 0], ["K", "4h", 0.1684, 0.6008, 0.5], ["Au", "2c", 0, 0.5, 0], ["O", "4g", 0.1837, 0.6108, 0], ["I", "4h", 0.1537, 0.8551, 0.5]], "relaxed_in": "r²SCAN+rVV10", "starting_structure": "a measured one from the Crystallography Open Database"}, "ground_state": {"method": "r²SCAN+rVV10", "program": "dft", "energy_above_hull_meV_per_atom": 0, "magnetic_order": "none"}, "notes_on_the_results": {"notes": ["The conductivity would be 11% higher without four-phonon scattering, and unchanged in the relaxation-time approximation.", "Our own correction for the longest sound waves, which phono3py's mesh samples poorly, gives 10% of the conductivity.", "The grains' walls are taken to scatter every phonon. The conductivity in grains includes 0.16 W/(m K) of tunnelling, which was calculated again with the walls' scattering added to the modes' widths. The values by axis within one grain include tunnelling.", "Tunnelling isn't calculated again for the mean values without four-phonon scattering and with one isotope of each element, but is held at 0.16 W/(m K).", "By the fitted force constants, the lowest optical mode at Γ is 44 cm⁻¹, moving the atoms mostly along c, with 51% of its kinetic energy on Au, 24% on I and 20% on K (12% on K3); and the lowest mode of the waves that double the cell, at q = (0, 1/2, 0), is 24 cm⁻¹, moving the atoms mostly along c, with 39% of its kinetic energy on I, 29% on Au and 28% on K (11% on K2 and 11% on K3). Under 40 cm⁻¹ the fit can be off by tens of cm⁻¹, and can hide a weak instability. A mode can be low because its atoms are heavy, so these shares needn't show which atom is held most loosely.", "A separate calculation of its harmonic spectrum, by frozen waves, found no imaginary mode at its own wavevectors."]}, "run_times": {"this_property": ["Drawing of randomly displaced supercells: 2 s on 4 vCPUs (AMD EPYC).", "r²SCAN+rVV10 single point, 74 runs: from 6 s (60 atoms, 2 k-points) to 52 s (100 atoms, 6 k-points) on 16 vCPUs, summing to 23 min.", "r²SCAN DFPT permittivity and Born charges with their ground state (20 atoms, 36 k-points, further k-points of its own for the field's response): 25 s on 16 vCPUs (AMD EPYC).", "phono3py and FourPhonon, phonon Boltzmann transport with three-phonon scattering and randomly sampled four-phonon processes, after a fit of force constants to given forces (20 atoms, 385 three-phonon q-points): 4.0 min on 16 vCPUs (Intel Xeon).", "Together these used 7.3 vCPU-hours."]}}